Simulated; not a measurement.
{"formula": "Ba2TiNbO6", "space_group": "Fm-3m", "property": "orbital make-up of the electronic states", "method": {"name": "r²SCAN+U (U = 1.4 eV on Ti), with Löwdin's projections of the states", "program": "our DFT code", "known_error": "In our tests on eleven compounds of Cr to Ni, VASP's U, which acts on other orbitals than our DFT code's, gave the d states 1 to 9 points more of the valence edge, in one made the lowest empty state another band's, and moved the d states' centre up by up to 0.4 eV and the anion's p down by up to 0.6 in the five where those were compared, while another choice of orbitals often changes a share by 10 to 60% of itself."}, "notes": ["Our DFT code projects the states on free atoms' orbitals, made orthogonal by Löwdin's method, and our own script averages over energy, so counts and shares are approximate.", "A shell's centre is the mean energy of the middle 80% of its filled states, over all its element's atoms, and its marks are the means around their 10% and 90% points. Its count includes its share of the bonds, so a formally empty shell has one too.", "What a shell has below the lowest energy that is counted, as in the 2s bands of N, O and F, is left out, so its count can be short.", "Energies are from the Fermi level, and states are counted down to −12 eV, or −17 for Ba 5p. A shell may have gaps between its marks, so its centre is a mean and needn't be a level. Weight in a distant band can pull a mark far out, and the centre too.", "The U lowers the filled states of the shell that it acts on and raises the empty ones, so these figures depend on its size.", "These states are calculated without spin–orbit coupling, which would split Ba 5p.", "The remaining notes are on the crystal's structure and ground state.", "r²SCAN+U can choose the wrong magnetic order, or give one to a crystal that really has none."], "caution": "The crystal's structure or ground state is in some doubt; see the notes after the results.", "values": {"filled_shells": {"Ba 5p": {"electrons_per_atom": 5.9, "centre_eV": -13.38, "lower_mark_eV": -13.7, "upper_mark_eV": -11.6}, "Ti 3d": {"electrons_per_atom": 2.1, "centre_eV": -4.77, "lower_mark_eV": -7.1, "upper_mark_eV": -0.2}, "Nb 4d": {"electrons_per_atom": 2.7, "centre_eV": -5.85, "lower_mark_eV": -7.4, "upper_mark_eV": -0.9}, "O 2p": {"electrons_per_atom": 5.0, "centre_eV": -5.16, "lower_mark_eV": -7.0, "upper_mark_eV": -3.8}}, "shares_at_the_fermi_level_percent": null}, "structure": {"cell": {"a": 8.102}, "sites": [["Ba", "8c", 0.25, 0.25, 0.25], ["Ti", "4a", 0, 0, 0], ["Nb", "4b", 0.5, 0.5, 0.5], ["O", "24e", 0.2493, 0, 0]], "relaxed_in": "r²SCAN+U (U = 1.4 eV on Ti)", "starting_structure": "a calculated one from the Alexandria database"}, "ground_state": {"method": "r²SCAN+U", "program": "our DFT code", "energy_above_hull_meV_per_atom": 0, "magnetic_order": "ferromagnetic"}, "notes_on_the_results": {"notes": ["A run for this analysis departs from the ground state's: a moment differs by 0.19 μB. So one of the two isn't converged, or they are in different states. For that reason its figures, which follow, don't count as the crystal's values. States at the Fermi level, per eV and per atom of each element: Ba 5d 0.039, Ti 3d 1.121, Nb 4d 0.887 and O 2p 0.039. So the states there are 3% Ba 5d, 48% Ti 3d, 38% Nb 4d, 10% O 2p and 1% in other orbitals. The d shell of Ba is wide enough to take in part of its neighbours' states, so its share can be too high. All the states, of both spins, per eV and atom: 0.235 at the Fermi level. Below it they average 0.153 over 0.3 eV and 0.067 over 1.5 eV, and above it 0.273 and 0.451. Within 1.5 eV of the Fermi level, and averaged over about 0.1 eV, that density is highest (0.82) at +1.30 eV. Unaveraged, it is under 0.002, as in a gap or a very light band, from about −3.24 to −0.94 eV. The U lowers the filled states of the shell that it acts on and raises the empty ones, so these figures depend on its size.", "The remaining notes are on the crystal's structure and ground state.", "Relaxing the crystal in its magnetic order failed or led to another order, so its structure is not its own minimum.", "The electrons with a U may settle in several states, and this is the lowest that a search found in this cell.", "The crystal comes out as a metal with its U, which suits insulators: a U favours moments, and an order of charges or orbitals that would open a gap can be missed."]}, "run_times": {"this_property": ["Our DFT code, r²SCAN+U single point with density of states, 5 runs (10 atoms, 14×14×14 k-mesh for the density of states, spin-polarised): from 19 s (8×8×8 k-mesh) to 1.9 min (12×12×12 k-mesh) on 16 vCPUs (AMD EPYC), summing to 4.8 min.", "Of these, the runs added for the analysis of the shells (methods run: r²SCAN+U) used 15 vCPU-minutes.", "Of these, the runs added for the analysis of the Fermi level (methods run: r²SCAN+U) used 62 vCPU-minutes.", "A calculation may also rest on runs that weren't added for it."]}}